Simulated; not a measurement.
{"formula": "HfTeS4", "space_group": "C2/m", "property": "relaxed structure and formation energy", "method": {"name": "r²SCAN+rVV10", "program": "dft", "known_error": "On layered crystals in our tests, it missed measured formation enthalpies by 0.08 eV per atom and volumes by 1.9% on average. Its competing phases and elements may have used one too. Put on one zero, their energies agreed within 0.13 meV per atom in nine of ten, but about one magnetic run in fifty ended in another state."}, "notes": ["A learned potential took the relaxation's first steps, and DFT finished it. No distortion of lower symmetry was looked for, except any that an order of spins or orbitals brings, so the crystal may be unstable against one.", "The values with spin–orbit coupling rest on a further run, with no atom moved. All the others leave it out.", "The hull is built from a list of measured and predicted phases of these elements, in the same method. Most of those were relaxed by a learned potential and then loosely by DFT, which in a few left the potential's cell as it was.", "In our tests the cohesive energies of 22 transition metals missed by 0.4 eV per atom on average, and a compound carries its elements' errors in proportion.", "A label such as S1 counts that element's sites, in the structure's order.", "The formation energy is relative to hcp Hf, trigonal Te and orthorhombic S₈.", "Without spin–orbit coupling, a narrow gap in r²SCAN+rVV10 of a compound of Sb, Te, Hg or Tl can be too wide as well as too narrow."], "values": {"formation_energy_eV_per_atom": -0.857, "energy_above_hull_meV_per_atom": 72, "cohesive_energy_eV_per_atom": 4.44, "band_gap_eV": 1.13, "gap_is_direct": false, "least_direct_gap_eV": 1.15, "density_g_per_cm3": 5.08, "volume_Å3_per_atom": 23.64, "magnetic_order": "none", "formation_energy_with_spin_orbit_eV_per_atom": -0.848, "band_gap_with_spin_orbit_eV": 1.03, "least_direct_gap_with_spin_orbit_eV": 1.03, "dimensions_of_bonding": 2, "is_polar": false, "nearest_neighbours_Å": {"Hf–S": 2.56, "Te–S": 2.64}, "neighbours": {"Hf": "6 S at 2.56 Å [HfS₆ octahedron]", "Te": "6 S (2 at 2.64 and 4 at 2.65 Å) [TeS₆ octahedron, angles 86 to 94°]", "S1": "1 Hf at 2.56 Å and 2 Te at 2.65 Å", "S2": "2 Hf at 2.56 Å and 1 Te at 2.64 Å"}, "shortest_distances_of_other_pairs_Å": {"Hf–Hf": 3.7}, "lowest_mixture_of_other_formulas": [{"formula": "HfS3", "space_group": "P2_1/m", "share_of_atoms": 0.667, "formation_energy_eV_per_atom": -1.393, "structure_is_from": "the Materials Project"}, {"formula": "S", "share_of_atoms": 0.167}, {"formula": "Te", "share_of_atoms": 0.167}], "energy_above_that_mixture_meV_per_atom": 72}, "structure": {"cell": {"a": 13.364, "b": 3.699, "c": 6.54, "beta": 118.66}, "sites": [["Hf", "2a", 0, 0, 0], ["Te", "2d", 0, 0.5, 0.5], ["S", "4i", 0.1262, 0, 0.8047], ["S", "4i", 0.3786, 0, 0.7204]], "relaxed_in": "r²SCAN+rVV10", "before_relaxation": {"source": "a calculated one from the Alexandria database", "space_group": "C2/m", "cell": {"a": 14.879, "b": 3.726, "c": 6.581, "beta": 115.8}, "sites": [["Hf", "2a", 0, 0, 0], ["Te", "2d", 0, 0.5, 0.5], ["S", "4i", 0.1104, 0, 0.7901], ["S", "4i", 0.3934, 0, 0.7352]]}}, "notes_on_the_results": {"notes": ["Through its 6 S, Hf shares edges with 2 Hf and 4 Te. Through its 6 S, Te shares edges with 4 Hf and 2 Te.", "The strongest bonds, judged by their lengths, form layers, and the shortest contact between those is S–S at 3.58 Å.", "Another structure of this formula, one built by analogy in space group P2/m, is level with the crystal, and has nearly the same volume.", "No moments survive from a start with parallel spins.", "The band gap is indirect, from the zone-boundary point k = (0, 0, 0.5) to the zone-boundary point k = (1, 0, 0). The least direct gap lies at the zone-boundary point k = (0, 0, 0.5). Here k is in the reciprocal axes of the conventional cell."]}, "run_times": {"relaxation_and_ground_state": ["The learned potential PET-MAD, first guess at the structure, which DFT may not use (6 atoms): 25 s on 4 vCPUs (AMD EPYC).", "r²SCAN+rVV10 single point, 2 runs (6 atoms): 5 s (48 k-points) and 12 s (60 k-points, spin-polarised) on 4 vCPUs (AMD EPYC).", "r²SCAN+rVV10 relaxation, 2 runs (6 atoms): 15 s (60 k-points, 7 steps) and 20 s (72 k-points, 6 steps) on 4 vCPUs (AMD EPYC).", "r²SCAN+rVV10 relaxation (6 atoms, 288 k-points, 6 steps): 11 s on 16 vCPUs (AMD EPYC).", "r²SCAN+rVV10 single point with band energies, 2 runs (6 atoms, 72 k-points): 7 s (bands at 10 k-points) and 12 s (bands at 113 k-points) on 4 vCPUs (AMD EPYC).", "r²SCAN+rVV10+SOC single point with band energies (6 atoms, 48 k-points, bands at 9 k-points): 13 s on 4 vCPUs (AMD EPYC).", "Together these used 10 vCPU-minutes."]}}